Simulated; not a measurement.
{"formula": "ScHf3N4", "space_group": "Pm-3m", "property": "electric field gradients and quadrupole couplings", "method": {"name": "r²SCAN", "program": "dft", "known_error": "In our tests on 74 crystals, 83 quadrupole couplings of various elements lay typically 10% from the measured ones, and within 25% four times in five, though small ones can be far off."}, "notes": ["The gradients are for atoms at rest. Vzz is the tensor's principal value of largest size. A coupling is the size of eQVzz/h, for the isotope's tabulated quadrupole moment Q (Stone, IAEA, INDC(NDS)-0833, 2021). A site's number counts its element's sites in the structure's order.", "Spin–orbit coupling is left out, which can move the gradients at and beside Hf. In our tests it moved some heavy elements' by next to nothing, and Bi's in Bi₂Se₃ by over half."], "caution": "Some of these results are doubtful; see the notes after them.", "structure": {"cell": {"a": 4.513}, "sites": [["Sc", "1a", 0, 0, 0], ["Hf", "3c", 0, 0.5, 0.5], ["N", "1b", 0.5, 0.5, 0.5], ["N", "3d", 0.5, 0, 0]], "relaxed_in": "r²SCAN", "starting_structure": "a calculated one from the Alexandria database"}, "values": {"sites": {"Sc": {"Vzz_1e21_V_per_m2": 0.0}, "Hf": {"Vzz_1e21_V_per_m2": 1.27, "asymmetry": 0.0, "isotope": "177Hf", "quadrupole_coupling_size_MHz": 103, "highest_NQR_line_MHz": 22.1}, "N1": {"Vzz_1e21_V_per_m2": 0.0}, "N2": {"Vzz_1e21_V_per_m2": -0.13, "asymmetry": 0.0, "Vzz_axis": "along ⟨100⟩ (towards a neighbouring Sc)", "isotope": "14N", "quadrupole_coupling_size_MHz": 0.063, "highest_NQR_line_MHz": 0.048}}}, "ground_state": {"method": "r²SCAN", "program": "dft", "energy_above_hull_meV_per_atom": 7, "magnetic_order": "none"}, "notes_on_the_results": {"notes": ["By Löwdin's projections, N2's p orbital along the axis of Vzz holds 1.43 electrons, and the two across it 1.43 each on average. These counts move charge from anions to cations, so they compare only between sites with like neighbours, and to about 0.03 electron. In our tests an imbalance of under 0.2 electron followed the gradient poorly.", "At Hf, a coarser mesh of k-points may change the gradient by up to a quarter, or by 0.04 × 10²¹ V/m² where it is small."]}, "run_times": {"this_property": ["r²SCAN single point with electric field gradients, 2 runs (8 atoms): 6 s (2,048 k-points) and 25 s (4,394 k-points) on 4 vCPUs.", "r²SCAN single point (8 atoms, 11×11×11 k-mesh): 13 s on 4 vCPUs (AMD EPYC).", "Together these used 2.9 vCPU-minutes."]}}